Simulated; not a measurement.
{"film": "amorphous In–Ga–Zn oxide (In:Ga:Zn = 2:2:1)", "defect": "one added H", "series": "Added H atoms in amorphous In–Ga–Zn oxide (In:Ga:Zn = 2:2:1), from site to site", "method": "Plane-wave PAW DFT in our DFT code, at the one k-point (¼, ¼, ¼) and at the film's own fixed lattice. r²SCAN found the structures, with the middle of a smooth cutoff at 330 eV in the searches and then at 540 eV. HSE06, DD-PBE0 and HISS are single points at those structures, at 510 eV. DD-PBE0 has 1/ε∞ = 0.278 of exact exchange, by the film's calculated ε∞, and HISS is a double range-separated hybrid. An even number of electrons was relaxed without spin, and then tested for a lower magnetic state in r²SCAN, but in the hybrids only at saddles with a narrow gap. \"HSE06, relaxed\" is no single point, but has each structure converged again in HSE06. At each charge DFT relaxed starting structures about the site, and for a full shell that stayed there a learned potential proposed more. The lowest form at the site was taken, which needn't be the lowest in the cell. Where hops were searched, it then settled, step by step, into any lower minimum that it reaches with its electrons kept, either over less than 0.2 eV or, if that minimum is no hop away, by a way no higher than its lowest hop. Values are for the settled form unless they say otherwise. H was searched throughout one sphere, of radius 3.5 Å about an O, so its forms lie at different places. At +1 it's a hydroxyl. At −1 it was searched as H⁻ on metal, and separately as a hydroxyl beside two electrons that metals trap within 4.2 Å of the H, and a level takes the lower of those in each method unless it says otherwise. That second search mostly began by drawing two metals together as the O between them made way. It had no learned potential, hops or settling, so how fast its form arises is unknown, and charge 0 wasn't started from it. A formation energy has the Fermi level at the conduction edge, counts O from ½O₂ and H from ½H₂ at rest, and has Kumagai and Oba's correction for a charge's images. A level (q/q′) is the Fermi level at which those charges tie. Levels are counted from the same method's conduction edge in the perfect cell, with its atoms at rest, so a negative one is in the gap and a positive one in the band. That edge is at Γ, from a 2×2×2 mesh. Electrons that spread over more than a quarter of the atoms are the band's, and give no value. Atoms' shares and charges, lengths and harmonic wavenumbers are r²SCAN's. A free energy adds the ideal gas and three modes for each atom that comes or goes, and no other change in the film's vibrations or edges. To see whether the glass itself had relaxed, each full shell's form was undone, with any missing O put back in the best of up to 25 holes. A form one hop away wasn't, and may include such a gain. It's the end of one of the lowest few hops, and others may end lower. In, Ga and Zn count as bonded to O within 2.65, 2.35 and 2.5 Å, and to H within 2.45, 2.2 and 2.25. A bond to O is broken or made if it passes that by 0.15 Å on both sides. Coordinates are in Å from the O, the vacant site, the H or the middle of two H.", "film's_making": "The film is modelled by 8 cubic, periodic and stoichiometric cells of 168 atoms, with no surface and no hydrogen of their own. A learned potential cooled each from a melt, at 10 K/ps from 1,900 to 700 K, at no pressure. r²SCAN relaxed the cells to zero pressure, though a cube keeps a shear stress of about 1 GPa, and aged them: it put a vacancy (neutral, and +2) or a proton at each O, or a hydride beside each metal atom, relaxed, undid that and relaxed again, and kept any form that was over 0.04 eV lower with no O–O or metal–metal bond. A wider search can still find lower ones. A sputtered or ALD film isn't made so, and its structure may differ.", "known_errors": "At 34 sites r²SCAN's search was repeated with twice the effort and another seed. Of their 60 forms, 49 kept their energy within 0.05 eV. Seven came out lower, by up to 0.4 eV (about 30% of r²SCAN's gap), and four higher, by up to 0.75. Forms in five compositions were relaxed again in cells eight times as large, in r²SCAN at the lower cutoff and with no new search. Some bare vacancies then gave their electrons to the band, and fell by 0.4 to 1.5 eV (30% of r²SCAN's gap or more), so the small cell can hold forms that a film wouldn't. They were all three neutral ones whose filled level lay within 0.3 eV of the conduction edge, three of 13 from there to 0.7, and seven of nine at +1 within 0.6, but none of 13 deeper forms. With electrons kept at the defect, 39 levels moved by 0.05 eV (root mean square; 4% of that gap), and 81 formation energies by 0.06, but 20 others, in which more than five atoms move over 0.5 Å, by 0.18 (15%). At the same structures, 16 r²SCAN levels differed in VASP by 0.04 eV, and 40 formation energies by 0.07 (root mean squares; 3 and 5% of the gap). From each method's conduction edge, 29 levels lay on average 0.57 eV higher in r²SCAN than in the RPA with G₀W₀'s edge, and 0.40 higher in HSE06 (19 and 14% of G₀W₀'s gap). DD-PBE0's and HISS's differed from the RPA's by 2 and 5% of it (root mean squares), though their gaps are 17% wider. Those tests were made before the hydroxyl was searched at −1. With about twice the starts its energy stayed within 0.05 eV at 17 of 24 sites, fell at six, by up to 0.3 eV (about 25% of r²SCAN's gap), and rose at one, by 0.4. A site then also starts from the whole cell's other minima, which lowered about one in eight, by a median of 0.3 eV and up to 1.2. Others may be missed by as much. In cells eight times as large, 20 forms with two electrons trapped beside one H were relaxed again too. Five of the nine whose filled level lay over r²SCAN's conduction edge or within 0.3 eV of it gave them to the band, but none of 11 deeper ones. With their electrons kept, their levels moved by 0.05 eV (root mean square; 3% of r²SCAN's gap). With the hydroxyl, 13 r²SCAN levels differed in VASP by 0.02 eV (2% of the gap), and 11 lay on average 0.57 eV over the RPA's, HSE06's 0.36 over, DD-PBE0's 0.04 under and HISS's 0.06 over (19, 12, 1 and 2% of G₀W₀'s gap). The correction for images puts its whole charge at the H, which by a model of two point charges lowers its level by about 0.02 eV.", "lab_check": "We found no measured thermodynamic level or formation energy of this defect in an amorphous film, so those and their trends with composition are unchecked. r²SCAN and HSE06 make H a shallow donor in crystalline ZnO, In₂O₃ and β-Ga₂O₃, as H or muonium is observed to be, while DD-PBE0 and HISS put its (+1/−1) level 0.3 eV under β-Ga₂O₃'s conduction edge. In dense amorphous InGaZnO₄ each method makes the lowest H⁺ stabler than the lowest H⁻ up to the conduction edge, in all eight cells, and in HSE06 no neutral atom was stable at any of 58 sites, as measured carriers and muons imply. A hydroxyl beside two trapped electrons, which was searched after that check, is stabler than the cell's lowest H⁺ at the edge in one of them in DD-PBE0 and HISS, and in none in r²SCAN or HSE06. With no bar set, H⁻'s filled level there (at the 50 or so sites where it stood out from the valence band) was on average 27% shallower in HSE06 than a measured state that grows with H but may be OH's, and 3 to 6% deeper in HISS and DD-PBE0. Five of hydrogen's harmonic wavenumbers in crystalline ZnO and In₂O₃ were 5.3% from measured ones in r²SCAN (root mean square, with the stretches' anharmonicity taken out), which just misses our bar of 5%. HSE06's gap of amorphous InGaZnO₄ is 21% under measured ones, and DD-PBE0's and HISS's are 8 to 9% over.", "cell": {"atoms": "In28 Ga28 Zn14 O98", "side_Å": 12.98, "film's_density_g/cm³": 5.88}, "site": "cell 8, site 157, an O that was chosen at random, apart from its cell's others", "cell's_gap_eV": {"r²SCAN": 1.27, "HSE06": 2.41, "DD-PBE0": 3.39, "HISS": 3.33, "HSE06, relaxed": 2.46}, "calculated_static_permittivity_in_the_correction": 12.5, "charges": [{"charge": "+1", "starting_structures": "58, of which 14 went to another place or bonding", "hydrogen_is": "a hydroxyl", "hydrogen": [{"nearest_O_Å": 0.991, "next_O_Å": 1.85, "between_those_O_Å": 2.82, "nearest_O's_metals": "Ga at 1.88 Å (4 O), Ga at 1.96 Å (4 O)", "Bader_charge_e": 0.62}], "from_the_chosen_site_Å": 3.26, "film's_change": {"furthest_move": "O by 0.77 Å", "move_over_0.5_Å": "1 O", "bonds_broken": "1 In–O"}, "atoms_within_3.5_Å_xyz": "H 0.00 0.00 0.00; O 0.47 -0.45 0.75; O -1.06 1.05 -1.09; Ga -0.73 -0.21 2.27; Ga 2.33 -0.26 0.57; O -2.22 -0.81 1.37; O -0.47 1.62 2.18; O 2.57 -0.32 -1.27; In -0.68 2.86 0.10; O 0.32 -0.75 -2.90; In -3.01 0.54 -0.17; Ga -1.01 -1.91 -2.28; Ga -0.63 0.99 -2.94; O 1.41 2.82 0.30; O 0.08 -3.09 -1.23; O -2.49 -1.89 -1.16", "H's_wavenumbers_cm⁻¹": [3228, 1204, 830], "formation_energy_eV": {"r²SCAN": -0.84, "HSE06": -0.66, "DD-PBE0": -0.25, "HISS": -0.27, "HSE06, relaxed": -0.63}, "of_which_the_images'_correction_in_r²SCAN_eV": 0.12, "to_add_for_a_free_energy_eV": {"for its H, against 0.05 bar of H₂": {"100 °C": 0.44}}}, {"charge": "0", "searched_without": "any start from the hydroxyl beside trapped electrons, which with one electron may be a form too, and the lowest", "starting_structures": "2, of which 1 trapped their charge elsewhere in the film and 1 gave electrons to the conduction band", "no_form": "r²SCAN found none here, and the hybrids weren't tried."}, {"charge": "−1", "searched_as": "H⁻ on metal", "starting_structures": "45, of which 8 went to another place or bonding and 3 gave electrons to the conduction band", "hydrogen_is": "H on metal", "hydrogen": [{"nearest_O_Å": 2.558, "its_metals": "Zn at 1.68 Å (4 O), Ga at 1.69 Å (4 O)", "Bader_charge_e": -0.43}], "from_the_chosen_site_Å": 2.68, "film's_change": {"furthest_move": "O by 0.98 Å", "move_over_0.5_Å": "1 O", "bonds_made": "2 In–O and 2 Zn–O"}, "atoms_within_3.5_Å_xyz": "H 0.00 0.00 0.00; Zn 1.61 0.47 0.02; Ga -0.37 -1.40 -0.86; O 1.34 -1.16 -1.85; O -1.94 -0.51 -1.59; O 1.37 1.50 1.70; O -0.42 -2.61 0.63; O -1.66 0.89 2.02; O -1.08 2.42 -1.41; Ga -0.26 2.10 2.24; O 2.97 -0.81 0.44; Ga -1.80 1.11 -2.60; O 2.70 1.74 -1.11; Zn 1.14 0.10 -3.27", "H's_wavenumbers_cm⁻¹": [1588, 1211, 598], "highest_filled_Kohn–Sham_level_with_over_8%_on_H,_where_near_or_over_the_valence_edge_eV": {"HISS": -3.11}, "formation_energy_eV": {"r²SCAN": 0.82, "HSE06": 0.68, "DD-PBE0": 0.26, "HISS": 0.35, "HSE06, relaxed": 0.64}, "of_which_the_images'_correction_in_r²SCAN_eV": 0.06, "to_add_for_a_free_energy_eV": {"for its H, against 0.05 bar of H₂": {"100 °C": 0.33, "250 °C": 0.45}}}, {"charge": "−1", "searched_as": "a hydroxyl beside two trapped electrons", "starting_structures": "93, of which 41 gave electrons to the conduction band, 14 went to another place or bonding and 5 trapped their charge elsewhere in the film, but the structure given came from a search of the whole cell, whose runs are in that one's record", "hydrogen_is": "a hydroxyl", "hydrogen": [{"nearest_O_Å": 0.97, "next_O_Å": 2.17, "between_those_O_Å": 3.07, "nearest_O's_metals": "In at 2.17 Å (5 O), In at 2.28 Å (6 O)", "Bader_charge_e": 0.57}], "trapped_electrons": {"of_the_highest_filled_level": "In with 4 O has 24% (and gains 0.76 e), In with 5 O has 12% (and gains 0.30 e)", "closest_of_those_metals": "In–In at 2.82 Å, against 3.19 in the perfect film"}, "from_the_chosen_site_Å": 2.48, "film's_change": {"furthest_move": "O by 1.84 Å", "move_over_0.5_Å": "4 O", "bonds_broken": "2 In–O", "bonds_made": "1 In–O and 1 Zn–O"}, "atoms_within_3.5_Å_xyz": "H 0.00 0.00 0.00; O -0.93 -0.21 -0.19; O 2.03 -0.47 0.58; In -1.97 1.69 -0.42; O 1.02 -2.00 -1.41; Ga 2.26 -0.62 -1.27; O 1.64 0.94 -1.97; In -1.07 -1.98 -1.62; Ga 1.55 0.11 2.30; In 1.09 -2.46 0.76; O 0.17 1.31 2.47; O -0.88 2.14 -2.08; O 0.87 -1.57 2.66; O -0.86 -3.16 0.47; In -2.42 -1.81 1.41; O -1.40 -0.60 -3.10", "H's_wavenumbers_cm⁻¹": [3644, 935, 566], "trapped_electrons'_Kohn–Sham_level_eV": {"r²SCAN": -0.39, "HSE06": -1.02, "DD-PBE0": -1.89, "HISS": -1.57, "HSE06, relaxed": -1.08}, "formation_energy_eV": {"r²SCAN": 0.62, "HSE06": 0.39, "DD-PBE0": -0.01, "HISS": 0.15, "HSE06, relaxed": 0.35}, "of_which_the_images'_correction_in_r²SCAN_eV": 0.1, "to_add_for_a_free_energy_eV": {"for its H, against 0.05 bar of H₂": {"100 °C": 0.43}}}], "level_(+1/−1)_from_the_conduction_edge_eV": {"r²SCAN": 0.73, "HSE06": 0.52, "DD-PBE0": 0.12, "HISS": 0.21, "HSE06, relaxed": 0.49}, "that_level_with_each_form_at_−1_eV": {"searched as H⁻ on metal": {"r²SCAN": 0.83, "HSE06": 0.67, "DD-PBE0": 0.25, "HISS": 0.31, "HSE06, relaxed": 0.64}, "searched as a hydroxyl beside two trapped electrons": {"r²SCAN": 0.73, "HSE06": 0.52, "DD-PBE0": 0.12, "HISS": 0.21, "HSE06, relaxed": 0.49}}, "stable_charge_at_the_conduction_edge,_before_any_hop": {"r²SCAN": "+1", "HSE06": "+1", "DD-PBE0": "+1", "HISS": "+1", "HSE06, relaxed": "+1"}, "those_methods_agree_on_it": true, "notes": ["In the second form at −1, the film doesn't go back once the defect is undone, but in r²SCAN stays 0.94 eV over where it began."], "note_on_the_runs": "A run of rough relaxations has up to four, with the time of all and the steps of the longest.", "run_times": ["rough r²SCAN relaxations of a search, in our DFT code, 33 runs (168 to 169 atoms): 38 to 599 s each on 8 vCPUs (AMD EPYC).", "relaxations with a learned potential, and not DFT, 2 runs (169 atoms): 6 to 7 s each on one shared H100.", "r²SCAN relaxation and single point, in our DFT code, 5 runs (168 to 169 atoms): 200 to 368 s each on 8 vCPUs (AMD EPYC, Intel Xeon).", "single points in HSE06, DD-PBE0, HISS, with the search for lower states, in our DFT code, 3 runs (168 to 169 atoms): 41 to 53 s each on one H200.", "HSE06 relaxation and single point, in our DFT code, 3 runs (168 to 169 atoms): 21 to 28 s each on one H200.", "r²SCAN force constants by finite differences, in our DFT code, 3 runs (169 atoms): 286 to 1,094 s each on 8 vCPUs (AMD EPYC, Intel Xeon).", "the molecule H₂ in each method, in our DFT code (2 atoms): 50 s on one H200.", "rough r²SCAN relaxations of a search, in our DFT code, 26 runs (168 to 169 atoms): 153 to 2,653 s each on 4 vCPUs (AMD EPYC, Intel Xeon).", "single points in HSE06, DD-PBE0, HISS, with the search for lower states, in our DFT code (169 atoms): 42 s on one H100.", "HSE06 relaxation and single point, in our DFT code (169 atoms): 26 s on one H100.", "single points in r²SCAN, HSE06, DD-PBE0, HISS, with the search for lower states, in our DFT code (168 atoms): 121 s on one H200.", "single points in HSE06, with the search for lower states, in our DFT code (168 atoms): 41 s on one H200."]}